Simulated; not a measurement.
{"formula": "GdRh3Si2", "space_group": "P6/mmm", "property": "electric field gradients and quadrupole couplings", "method": {"name": "r²SCAN", "program": "dft", "known_error": "In our tests on 74 crystals, none a known magnet or with a U, 83 quadrupole couplings lay typically 10% from the measured ones, but small ones can be far off, and in four salts with nearly degenerate d orbitals Fe's Mössbauer splittings were mostly 1.6 to 3 times too large."}, "notes": ["The gradients are for atoms at rest. Vzz is the tensor's principal value of largest size. A coupling is the size of eQVzz/h, for the isotope's tabulated quadrupole moment Q (Stone, IAEA, INDC(NDS)-0833, 2021).", "Spin–orbit coupling is left out, which can move the gradients at and beside Gd. In our tests it moved some heavy elements' by next to nothing, and Bi's in Bi₂Se₃ by over half.", "The gradient at Gd is less sure than the known error says: in our tests on three metals, Gd's was 0.4 to 1.6 times the measured one.", "The gradients are those of the magnetic state, whose order, uneven filling of the orbitals or slight distortion can give a site a gradient or an asymmetry that the structure's symmetry forbids. Where it makes a site's atoms differ, the largest is given. An NQR line leaves out the hyperfine field of that order, which would split it.", "The remaining notes are on the crystal's structure and ground state.", "A real form can lie above another if it is made at high pressure or temperature. DFT can also misrank two forms, as r²SCAN puts rutile above anatase, and hcp Co above bcc.", "r²SCAN can choose the wrong magnetic order in a metal."], "caution": "Some of these results are doubtful; see the notes after them.", "values": {"sites": {"Gd": {"Vzz_1e21_V_per_m2": 7.98, "asymmetry": 0.0, "Vzz_axis": "along c", "isotope": "155Gd", "quadrupole_coupling_size_MHz": 245, "highest_NQR_line_MHz": 123}, "Rh": {"Vzz_1e21_V_per_m2": 4.12, "asymmetry": 0.01}, "Si": {"Vzz_1e21_V_per_m2": -3.88, "asymmetry": 0.0}}}, "structure": {"cell": {"a": 5.518, "c": 3.639}, "sites": [["Gd", "1a", 0, 0, 0], ["Rh", "3g", 0.5, 0, 0.5], ["Si", "2c", "1/3", "2/3", 0]], "relaxed_in": "r²SCAN", "starting_structure": "a calculated one from the Materials Project"}, "ground_state": {"method": "r²SCAN", "program": "dft", "energy_above_hull_meV_per_atom": 51, "magnetic_order": "ferromagnetic"}, "notes_on_the_results": {"notes": ["At Rh and Si, a coarser mesh of k-points may change the gradient by up to a quarter, or by 0.04 × 10²¹ V/m² where it is small.", "The remaining notes are on the crystal's structure and ground state.", "The crystal lies 51 meV per atom above another structure of this formula, one built by analogy with a form of CeRh₃Si₂, in space group Imma."]}, "run_times": {"this_property": ["r²SCAN single point with electric field gradients, 2 runs (6 atoms, spin-polarised): 38 s (2,592 k-points) and 55 s (4,950 k-points) on 16 vCPUs (AMD EPYC)."]}}